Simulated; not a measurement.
{"formula": "CsTiSbO4", "space_group": "P2_1/m", "property": "orbital make-up of the electronic states", "method": {"name": "r²SCAN+rVV10, with Löwdin's projections of the states", "program": "our DFT code", "known_error": "In our tests on 61 crystals, our DFT code and VASP agreed within 0.05 eV on a centre and 1 point on a share nine times in ten, but another choice of orbitals often changes a share by 10 to 60% of itself, and typically moves a centre by 0.1 eV, or by 0.3 for an early metal's d and 0.7 for a metal's p."}, "notes": ["Our DFT code projects the states on free atoms' orbitals, made orthogonal by Löwdin's method, and our own script averages over energy, so counts and shares are approximate.", "A shell's centre is the mean energy of the middle 80% of its filled states, over all its element's atoms, and its marks are the means around their 10% and 90% points. Its count includes its share of the bonds, so a formally empty shell has one too.", "What a shell has below the lowest energy that is counted, as in the 2s bands of N, O and F, is left out, so its count can be short.", "Energies are from the valence-band top, and states are counted down to −12 eV, or −17 for Cs 5p and Sb 5s. A shell may have gaps between its marks, so its centre is a mean and needn't be a level. Weight in a distant band can pull a mark far out, and the centre too.", "The shares of the highest filled and the lowest empty state are means over any states that are degenerate with them. Those within 0.3 eV can differ, since a flatter band nearby can outweigh that state.", "The rest of the states lies in shells that aren't named, such as most elements' outer s, or in no orbital, as between the atoms. Most metals' empty p shells aren't projected on, so their neighbours' counts and shares take in part of that weight.", "The empty d shell of Cs isn't projected on, so the other atoms' shares take in part of that weight.", "These states are calculated without spin–orbit coupling, which would split Cs 5p and Sb 5p.", "The remaining notes are on the crystal's structure and ground state.", "In a wide-gap oxide of Ti, V, Nb, Ta, Mo or W, the gap in r²SCAN+rVV10 is typically 0 to 15% below the measured edge of absorption, by our tests."], "caution": "The crystal's structure or ground state is in some doubt; see the notes after the results.", "structure": {"cell": {"a": 6.815, "b": 6.085, "c": 7.806, "beta": 123.03}, "sites": [["Cs", "2e", 0.3278, 0.25, 0.5087], ["Ti", "2e", 0.6924, 0.25, 0.2612], ["Sb", "2e", 0.0744, 0.25, 0.8613], ["O", "2e", 0.3799, 0.25, 0.1478], ["O", "2e", 0.8, 0.25, 0.5257], ["O", "4f", 0.2031, 0.0026, 0.7917]], "relaxed_in": "r²SCAN+rVV10", "starting_structure": "a calculated one from the Alexandria database"}, "values": {"filled_shells": {"Cs 5p": {"electrons_per_atom": 5.9, "centre_eV": -7.07, "lower_mark_eV": -7.5, "upper_mark_eV": -6.1}, "Ti 3d": {"electrons_per_atom": 2.1, "centre_eV": -2.95, "lower_mark_eV": -5.2, "upper_mark_eV": -1.2}, "Sb 5s": {"electrons_per_atom": 1.4, "centre_eV": -5.72, "lower_mark_eV": -8.1, "upper_mark_eV": -0.3}, "Sb 5p": {"electrons_per_atom": 1.5, "centre_eV": -3.3, "lower_mark_eV": -4.6, "upper_mark_eV": -0.3}, "O 2p": {"electrons_per_atom": 5.0, "centre_eV": -2.41, "lower_mark_eV": -5.1, "upper_mark_eV": -0.8}}, "shares_within_0.3_eV_of_the_valence_band_top_percent": {"O 2p": 47, "Sb 5s": 22, "Sb 5p": 18, "Ti 3d": 6, "the rest": 7}, "shares_within_0.3_eV_of_the_conduction_band_bottom_percent": {"Sb 5p": 42, "Ti 3d": 30, "O 2p": 9, "Sb 5s": 1, "the rest": 18}, "shares_of_the_highest_filled_state_percent": {"O 2p": 46, "Sb 5s": 25, "Sb 5p": 20, "Ti 3d": 1, "the rest": 8}, "shares_of_the_lowest_empty_state_percent": {"Sb 5p": 39, "Ti 3d": 27, "O 2p": 7, "Sb 5s": 3, "the rest": 23}}, "ground_state": {"method": "r²SCAN+rVV10", "program": "our DFT code", "energy_above_hull_meV_per_atom": 56, "magnetic_order": "none"}, "notes_on_the_results": {"notes": ["The highest energy at which Cs 5p holds most of the states is −6.69 eV, and the next band begins 2.00 eV above that.", "The remaining notes are on the crystal's structure and ground state.", "The crystal's relaxation moved far from the starting structure."]}, "run_times": {"this_property": ["Our DFT code, r²SCAN+rVV10 single point with density of states (14 atoms, 4×4×4 k-mesh, 9×9×9 k-mesh for the density of states): 24 s on 16 vCPUs (AMD EPYC)."]}}